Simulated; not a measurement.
{"formula": "TaFeCoNi", "space_group": "Pmmm", "property": "electric field gradients and quadrupole couplings", "method": {"name": "r²SCAN", "program": "our DFT code", "known_error": "In our tests on 74 crystals, none a known magnet or with a U, 83 quadrupole couplings lay typically 10% from the measured ones, but small ones can be far off, and in four salts with nearly degenerate d orbitals Fe's Mössbauer splittings were mostly 1.6 to 3 times too large."}, "notes": ["The gradients are for atoms at rest. Vzz is the tensor's principal value of largest size. A coupling is the size of eQVzz/h, for the isotope's tabulated quadrupole moment Q (Stone, IAEA, INDC(NDS)-0833, 2021).", "Spin–orbit coupling is left out, which can move the gradients at and beside Ta. In our tests it moved some heavy elements' by next to nothing, and Bi's in Bi₂Se₃ by over half.", "The gradient at Ni is less sure than the known error says. In our repeats of gradients over 0.3 × 10²¹ V/m² that passed our other checks, our DFT code's and VASP's sizes differed by over a quarter at 17 of 48 sites of Ni and 12 of 44 of Ir, against 4% of all others.", "The gradients are those of the magnetic state, whose order, uneven filling of the orbitals or slight distortion can give a site a gradient or an asymmetry that the structure's symmetry forbids. Where it makes a site's atoms differ, the largest is given. An NQR line leaves out the hyperfine field of that order, which would split it.", "The remaining notes are on the crystal's structure and ground state.", "r²SCAN puts the magnetic metals Cr, Fe and Co too low in energy beside many of their compounds, so one that has been made can seem unstable, most of all where that element is among its competing phases.", "r²SCAN can give a metal moments that are too large, or that the real one lacks, and can choose the wrong order."], "caution": "Some of these results are doubtful; see the notes after them.", "structure": {"cell": {"a": 3.643, "b": 3.637, "c": 3.67}, "sites": [["Ta", "1a", 0, 0, 0], ["Fe", "1d", 0.5, 0, 0.5], ["Co", "1f", 0.5, 0.5, 0], ["Ni", "1g", 0, 0.5, 0.5]], "relaxed_in": "r²SCAN", "starting_structure": "a calculated one from the Alexandria database"}, "values": {"sites": {"Ta": {"Vzz_1e21_V_per_m2": 1.69, "asymmetry": 0.5, "isotope": "181Ta", "quadrupole_coupling_size_MHz": 129, "highest_NQR_line_MHz": 27.0}, "Fe": {"Vzz_1e21_V_per_m2": 2.82, "asymmetry": 0.13}, "Co": {"Vzz_1e21_V_per_m2": 1.84, "asymmetry": 0.25, "Vzz_axis": "along a", "isotope": "59Co", "quadrupole_coupling_size_MHz": 18.7, "highest_NQR_line_MHz": 3.99}, "Ni": {"Vzz_1e21_V_per_m2": 1.43, "asymmetry": 0.75, "isotope": "61Ni", "quadrupole_coupling_size_MHz": 5.61, "highest_NQR_line_MHz": 3.06}}}, "ground_state": {"method": "r²SCAN", "program": "our DFT code", "energy_above_hull_meV_per_atom": 142, "magnetic_order": "ferromagnetic"}, "notes_on_the_results": {"notes": ["By Löwdin's projections, Co's d orbitals hold 7.90 electrons, and dxy + dx²−y² − (dxz + dyz)/2 − dz² is +0.03, with z along the axis of Vzz. These counts move charge from anions to cations, so they compare only between sites with like neighbours, and to about 0.03 electron. A positive imbalance makes Vzz more positive, but uneven p orbitals, which aren't counted, often outweigh it.", "At Ta, Fe and Ni, a coarser mesh of k-points may change the gradient by up to a quarter, or by 0.04 × 10²¹ V/m² where it is small."]}, "run_times": {"this_property": ["Our DFT code, r²SCAN single point with electric field gradients, 2 runs (4 atoms, spin-polarised): 52 s (7,680 k-points) and 4.2 min (20,328 k-points) on 16 vCPUs (AMD EPYC).", "Our DFT code, r²SCAN single point (4 atoms, 4,312 k-points, spin-polarised): 52 s on 16 vCPUs (AMD EPYC).", "Together these used 96 vCPU-minutes."]}}